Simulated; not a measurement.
{"formula": "VMnAlB2", "space_group": "Amm2", "property": "magnetic ordering temperature, exchange couplings and magnons", "method": {"name": "r²SCAN linear response, with a classical Monte Carlo", "program": "The DFT code and UppASD 6.0.2"}, "notes": ["The spins are turned slightly, with all the electrons free to relax, and the energy is mapped on E = −Σ J e·e over pairs of unit vectors, so a positive J favours parallel spins.", "The model leaves out anisotropy, which can hold a collinear order against a small gain.", "The Curie–Weiss temperature is much rougher than an ordering temperature, and can have the wrong sign where couplings compete.", "A coupling's neighbours are the number of such pairs that an atom of its first site has, on average.", "The remaining notes are on the crystal's structure and ground state.", "r²SCAN can give a metal moments that are too large, or that the real one lacks, and can choose the wrong order."], "values": {"neel_temperature_K": null, "mean_field_temperature_K": null, "curie_weiss_temperature_K": -644, "model_keeps_the_order": false, "magnon_bandwidth_meV": null, "mean_spins_with_what_they_induce_μB": {"Mn": 2.8}, "chief_couplings": [{"pair": "Mn–Mn", "distance_Å": 2.95, "neighbours": 2, "spins": "opposed", "J_meV": -43.9}, {"pair": "Mn–Mn", "distance_Å": 3.07, "neighbours": 2, "spins": "parallel", "J_meV": -5.4}, {"pair": "Mn–Mn", "distance_Å": 4.26, "neighbours": 4, "spins": "opposed", "J_meV": -15.4}, {"pair": "Mn–Mn", "distance_Å": 6.14, "neighbours": 2, "spins": "parallel", "J_meV": 15.3}, {"pair": "Mn–Mn", "distance_Å": 6.46, "neighbours": 4, "spins": "opposed", "J_meV": -4.1}, {"pair": "Mn–Mn", "distance_Å": 6.46, "neighbours": 4, "spins": "parallel", "J_meV": -2.5}, {"pair": "Mn–Mn", "distance_Å": 6.66, "neighbours": 4, "spins": "parallel", "J_meV": -4.7}, {"pair": "Mn–Mn", "distance_Å": 7.05, "neighbours": 2, "spins": "parallel", "J_meV": -5.3}, {"pair": "Mn–Mn", "distance_Å": 7.05, "neighbours": 2, "spins": "opposed", "J_meV": -3.4}]}, "structure": {"cell": {"a": 3.072, "b": 2.952, "c": 10.975}, "sites": [["V", "2a", 0, 0, 0], ["Mn", "2a", 0, 0, 0.2934], ["Al", "2b", 0.5, 0, 0.6483], ["B", "2b", 0.5, 0, 0.4427], ["B", "2b", 0.5, 0, 0.8555]], "relaxed_in": "r²SCAN", "starting_structure": "a calculated one from the Open Quantum Materials Database"}, "ground_state": {"method": "r²SCAN", "program": "dft", "energy_above_hull_meV_per_atom": 81, "magnetic_order": "antiferromagnetic"}, "notes_on_the_results": {"notes": ["In this calculation it is a metal. The moment on V (0.11 μB) counts as induced, and not as a spin. Induced moments are by Hirshfeld's partitioning.", "All of one atom's couplings add up to: Mn +174 meV. In such a sum each counts as positive where it favours this order. The model fades them out between 12 and 24 Å, and each sum is of the faded ones, though the chief couplings are given whole. Pairs that the crystal's symmetry relates have different couplings in this order, which no Heisenberg model on a rigid lattice would give. The couplings are therefore averaged, and then add up to: Mn +178 meV. In the model, parallel spins lie 172 meV per spin above this order, with the structure held.", "Cooling periodic samples in UppASD finds nothing that counts as another order, but minimising the model's energy in our own scripts finds a coplanar state, such as a spiral, 0.36 meV per spin below this order. That gain is 0.4% of that state's energy. In that state the Mn–Mn pairs at 6.46 Å that are opposed in this order have a mean cosine of +0.05, and the Mn–Mn pairs at 6.46 Å that are parallel in this order have a mean cosine of +0.05. That is for the averaged couplings. With those that were calculated, a small turn lowers this order's energy.", "In a classical Monte Carlo (UppASD) a sample that wasn't shaped for the lower state orders at 434 K, against 690 K in mean field. Since that state isn't the collinear order that was calculated, neither of its temperatures is given as a value. Couplings from small turns may not hold so far from the calculated order, so they suggest only that turning some spins would lower it. In one direction the order has next to no stiffness, so the Monte Carlo's figure depends much on the shape of the sample that was simulated, and isn't given as a value.", "The response is on a k-mesh of 896 points, with a smearing of 0.1 eV.", "A metal's distant couplings converge slowly. In our test on 142 metals of up to 16 atoms, by the force theorem, a k-mesh 1.5 times as fine, with the couplings faded out by 36 Å, changed the mean-field temperature by a median 1%. It changed those stiffnesses and magnon speeds that we would give as values by a median 3%, and one in ten by over 14%, and it reversed the order's stability against small turns in 9 of the metals."]}, "run_times": {"this_property": ["r²SCAN single point (10 atoms, 144 k-points, spin-polarised, light settings): 9 s on 4 vCPUs (AMD EPYC).", "r²SCAN single point with exchange couplings (10 atoms, 896 k-points, spin-polarised): 19 min on 16 vCPUs (Intel Xeon).", "UppASD, classical Heisenberg Monte Carlo temperature scan with the model's ground state (2 spins and 1,182 couplings per cell, supercells of some thousands of spins): 6.6 min on 4 vCPUs (AMD EPYC).", "Together these used 5.6 vCPU-hours."]}}